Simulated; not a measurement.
{"formula": "Al4GeS7", "space_group": "Pmn2_1", "property": "phonon spectrum", "method": {"name": "harmonic phonons by finite displacements in r²SCAN", "program": "The DFT code for the forces and phonopy 4.13 for the dynamical matrices, with our own scripts for the force constants, their interpolation and the sums", "known_error": "In our tests of r²SCAN on insulators without moments, the highest optical frequency at Γ, without any longitudinal shift, was typically 1.3% from the measured one (91 crystals) and the entropy at 298 K 1.2% (62), with nine in ten within about 6 and 4%, but one soft polar mode was 30% too low. Those tests had phonopy's usual interpolation, and not this one, which hasn't been tested against measurement. It's least sure for the softest sound waves, which it can make too stiff or too soft, and so for the displacements, above all in layers, chains or molecules."}, "notes": ["The force constants are from frozen waves at 8 distinct wavevectors, on a superlattice that is at least 12 Å across.", "The LO–TO splitting is from Born charges and ε∞ found by perturbation theory with r²SCAN.", "The optical frequencies at Γ are without the shift of the longitudinal modes.", "The sums over the modes are given whether or not the crystal survives to each temperature, and leave out anharmonicity and thermal expansion.", "An instability between the calculated wavevectors could be missed, as could a weak one to a uniform strain.", "The Debye temperature is that of a Debye spectrum with the same mean frequency, and can lie far from the usual one, which rests on the sound waves.", "Wavevectors q are in the reciprocal axes of the conventional cell.", "The remaining notes are on the crystal's structure and ground state.", "The gap in r²SCAN is typically 20 to 30% too narrow, by our tests."], "structure": {"cell": {"a": 15.062, "b": 6.283, "c": 6.061}, "sites": [["Al", "4b", 0.1219, 0.1763, 0], ["Al", "4b", 0.2497, 0.3281, 0.4698], ["Ge", "2a", 0, 0.6766, 0.6667], ["S", "2a", 0, 0.324, 0.8476], ["S", "4b", 0.1165, 0.825, 0.9052], ["S", "4b", 0.1253, 0.1848, 0.3623], ["S", "4b", 0.2456, 0.3288, 0.8528]], "relaxed_in": "r²SCAN", "starting_structure": "a calculated one from the Alexandria database"}, "values": {"has_imaginary_modes": false, "highest_frequency_cm-1": 553, "optical_frequencies_at_gamma_cm-1": [26, 52, 58, 65, 66, 69, 73, 75, 80, 85, 89, 107, 109, 115, 118, 119, 121, 127, 133, 133, 136, 147, 149, 159, 160, 168, 179, 188, 193, 196, 200, 212, 226, 253, 255, 256, 263, 287, 296, 321, 327, 347, 359, 361, 366, 381, 382, 384, 389, 404, 407, 409, 410, 422, 424, 431, 438, 441, 445, 450, 457, 481, 485, 487, 492, 503, 506, 512, 550], "highest_longitudinal_frequency_at_gamma_cm-1": 553, "frequencies_at_zone_boundary_cm-1": {"q = (1/2, 0, 0)": [18, 18, 32, 32, 50, 50, 64, 64, 68, 68, 79, 79, 87, 87, 111, 111, 114, 114, 122, 122, 126, 126, 144, 144, 149, 149, 156, 156, 173, 173, 192, 192, 196, 196, 221, 221, 254, 254, 260, 260, 291, 291, 324, 324, 357, 357, 363, 363, 383, 383, 387, 387, 405, 405, 410, 410, 423, 423, 435, 435, 447, 447, 460, 460, 485, 485, 489, 489, 504, 504, 551, 551], "q = (1/2, 0, 1/2)": [36, 36, 44, 44, 51, 51, 61, 61, 86, 86, 93, 93, 100, 100, 107, 107, 121, 121, 133, 133, 135, 135, 140, 140, 146, 146, 154, 154, 160, 160, 180, 180, 184, 184, 213, 213, 238, 238, 261, 261, 314, 314, 329, 329, 354, 354, 363, 363, 389, 389, 400, 400, 407, 407, 409, 409, 423, 423, 426, 426, 452, 452, 454, 454, 498, 498, 509, 509, 515, 515, 527, 527], "q = (0, 0, 1/2)": [37, 37, 39, 39, 57, 57, 65, 65, 78, 78, 88, 88, 102, 102, 111, 111, 120, 120, 134, 134, 136, 136, 141, 141, 144, 144, 157, 157, 158, 158, 179, 179, 185, 185, 213, 213, 238, 238, 261, 261, 314, 314, 329, 329, 355, 355, 361, 361, 388, 388, 403, 403, 406, 406, 410, 410, 424, 424, 426, 426, 452, 452, 454, 454, 498, 498, 511, 511, 511, 511, 527, 527], "q = (1/2, 1/2, 1/2)": [43, 43, 60, 60, 67, 67, 85, 85, 92, 92, 99, 99, 104, 104, 116, 116, 119, 119, 131, 131, 131, 131, 138, 138, 140, 140, 155, 155, 157, 157, 162, 162, 164, 164, 225, 225, 249, 249, 255, 255, 321, 321, 322, 322, 341, 341, 354, 354, 389, 389, 396, 396, 412, 412, 424, 424, 432, 432, 442, 442, 454, 454, 462, 462, 496, 496, 505, 505, 517, 517, 520, 520], "q = (0, 1/2, 0)": [44, 48, 49, 52, 62, 63, 67, 72, 75, 78, 91, 92, 99, 101, 101, 102, 104, 109, 122, 123, 126, 129, 131, 134, 148, 153, 155, 158, 158, 158, 182, 192, 194, 216, 224, 236, 240, 245, 248, 256, 282, 301, 312, 318, 348, 352, 367, 368, 379, 383, 388, 392, 405, 413, 424, 427, 428, 437, 445, 445, 445, 457, 458, 463, 480, 485, 487, 489, 511, 513, 521, 525], "q = (1/2, 1/2, 0)": [45, 45, 53, 53, 65, 65, 73, 73, 80, 80, 85, 85, 95, 95, 104, 104, 109, 109, 118, 118, 127, 127, 137, 137, 152, 152, 154, 154, 160, 160, 185, 185, 204, 204, 236, 236, 240, 240, 249, 249, 293, 293, 315, 315, 348, 348, 373, 373, 377, 377, 390, 390, 408, 408, 425, 425, 433, 433, 443, 443, 451, 451, 462, 462, 481, 481, 489, 489, 515, 515, 521, 521], "q = (0, 1/2, 1/2)": [47, 47, 58, 58, 71, 71, 78, 78, 91, 91, 97, 97, 107, 107, 117, 117, 120, 120, 129, 129, 134, 134, 136, 136, 140, 140, 156, 156, 157, 157, 162, 162, 163, 163, 225, 225, 248, 248, 256, 256, 321, 321, 322, 322, 342, 342, 352, 352, 390, 390, 395, 395, 413, 413, 426, 426, 428, 428, 447, 447, 456, 456, 459, 459, 496, 496, 506, 506, 514, 514, 522, 522]}, "dispersion_cm-1": {"(ζ, 0, 0)": {"ζ = 0": [0, 0, 0, 26, 54, 62, 65, 66, 69, 73, 75, 80, 85, 89, 107, 109, 115, 118, 119, 125, 127, 133, 134, 136, 147, 149, 159, 160, 168, 179, 188, 193, 196, 203, 212, 226, 253, 256, 257, 263, 287, 296, 321, 327, 357, 359, 361, 366, 381, 384, 384, 389, 404, 407, 409, 410, 422, 424, 431, 438, 445, 450, 457, 463, 481, 487, 487, 492, 503, 506, 550, 552], "ζ = 1/4*": [11, 15, 25, 26, 46, 61, 65, 68, 68, 71, 76, 78, 84, 90, 107, 111, 114, 118, 121, 123, 127, 127, 139, 141, 148, 149, 158, 158, 170, 177, 190, 193, 195, 200, 216, 225, 254, 255, 258, 262, 288, 295, 322, 326, 356, 360, 361, 366, 382, 384, 385, 388, 404, 406, 410, 410, 422, 423, 433, 437, 446, 449, 458, 462, 483, 487, 487, 492, 503, 506, 550, 551], "ζ = 1/2": [18, 18, 32, 32, 50, 50, 64, 64, 68, 68, 79, 79, 87, 87, 111, 111, 114, 114, 122, 122, 126, 126, 144, 144, 149, 149, 156, 156, 173, 173, 192, 192, 196, 196, 221, 221, 254, 254, 260, 260, 291, 291, 324, 324, 357, 357, 363, 363, 383, 383, 387, 387, 405, 405, 410, 410, 423, 423, 435, 435, 447, 447, 460, 460, 485, 485, 489, 489, 504, 504, 551, 551]}, "(0, ζ, 0)": {"ζ = 0": [0, 0, 0, 26, 52, 58, 65, 66, 69, 73, 75, 80, 85, 94, 109, 113, 115, 118, 119, 121, 128, 133, 133, 139, 147, 149, 159, 162, 168, 179, 188, 193, 197, 200, 212, 226, 254, 255, 256, 265, 287, 296, 321, 329, 347, 359, 361, 367, 381, 382, 384, 389, 404, 407, 409, 422, 424, 430, 431, 441, 445, 450, 457, 479, 481, 485, 492, 493, 503, 506, 512, 553], "ζ = 1/4*": [26, 34, 41, 51, 55, 61, 64, 69, 69, 74, 81, 87, 95, 99, 101, 106, 111, 119, 123, 124, 126, 132, 133, 133, 136, 150, 155, 161, 171, 175, 177, 192, 194, 209, 219, 237, 244, 248, 251, 260, 283, 302, 318, 324, 349, 351, 366, 368, 378, 385, 386, 391, 404, 411, 419, 423, 426, 435, 438, 442, 444, 452, 458, 473, 481, 485, 490, 491, 505, 510, 514, 541], "ζ = 1/2": [44, 48, 49, 52, 62, 63, 67, 72, 75, 78, 91, 92, 99, 101, 101, 102, 104, 109, 122, 123, 126, 129, 131, 134, 148, 153, 155, 158, 158, 158, 182, 192, 194, 216, 224, 236, 240, 245, 248, 256, 282, 301, 312, 318, 348, 352, 367, 368, 379, 383, 388, 392, 405, 413, 424, 427, 428, 437, 445, 445, 445, 457, 458, 463, 480, 485, 487, 489, 511, 513, 521, 525]}, "(0, 0, ζ)": {"ζ = 0": [0, 0, 0, 26, 52, 58, 65, 66, 69, 73, 75, 80, 86, 89, 107, 109, 115, 119, 121, 121, 127, 133, 134, 136, 147, 149, 160, 160, 168, 181, 188, 193, 196, 200, 215, 226, 253, 255, 256, 263, 287, 297, 321, 327, 347, 361, 361, 366, 381, 382, 384, 404, 407, 409, 409, 410, 422, 426, 431, 438, 441, 445, 452, 457, 485, 487, 492, 501, 503, 512, 535, 550], "ζ = 1/4*": [24, 26, 44, 51, 54, 61, 63, 68, 72, 72, 74, 89, 97, 97, 107, 108, 113, 114, 122, 124, 131, 133, 135, 136, 148, 148, 158, 162, 163, 177, 180, 182, 192, 193, 208, 232, 240, 247, 259, 261, 295, 309, 332, 340, 343, 349, 361, 366, 385, 386, 394, 405, 405, 406, 409, 411, 422, 424, 431, 434, 446, 447, 454, 456, 488, 494, 498, 508, 509, 512, 530, 540], "ζ = 1/2": [37, 37, 39, 39, 57, 57, 65, 65, 78, 78, 88, 88, 102, 102, 111, 111, 120, 120, 134, 134, 136, 136, 141, 141, 144, 144, 157, 157, 158, 158, 179, 179, 185, 185, 213, 213, 238, 238, 261, 261, 314, 314, 329, 329, 355, 355, 361, 361, 388, 388, 403, 403, 406, 406, 410, 410, 424, 424, 426, 426, 452, 452, 454, 454, 498, 498, 511, 511, 511, 511, 527, 527]}}, "density_of_states": {"bin_width_cm-1": 40, "percent_of_modes": [2, 11, 12, 15, 7, 3, 5, 3, 6, 7, 10, 7, 9, 2]}, "mean_frequency_cm-1": 261, "mean_frequency_by_element_cm-1": {"Al": 329, "Ge": 124, "S": 242}, "debye_temperature_of_the_mean_frequency_K": 501, "widest_gap_cm-1": 17, "branch_groups": [{"branches": 40, "range_cm-1": [0, 265], "kinetic_energy_percent": {"S": 62, "Al": 24, "Ge": 14}}, {"branches": 32, "range_cm-1": [282, 553], "kinetic_energy_percent": {"S": 54, "Al": 45}}], "zero_point_energy_meV_per_atom": 48.6, "vibrational_free_energy_meV_per_atom": {"50 K": 48, "100 K": 45, "200 K": 30, "298 K": 6, "600 K": -106, "1000 K": -312}, "vibrational_entropy_J_per_K_mol_atoms": {"50 K": 3.2, "100 K": 9.0, "200 K": 19.2, "298 K": 27.1, "600 K": 43.0, "1000 K": 55.4}, "isochoric_heat_capacity_J_per_K_mol_atoms": {"50 K": 5.7, "100 K": 11.3, "200 K": 18.2, "298 K": 21.2, "600 K": 23.9, "1000 K": 24.6}, "isochoric_specific_heat_at_298_K_J_per_g_K": 0.629, "mean_on_site_force_constant_N_per_m": {"Al": 209, "Ge": 90, "S": 153}, "rms_displacement_along_one_axis_at_298_K_Å": {"Al": 0.108, "Ge": 0.126, "S": 0.142}, "rms_displacement_along_one_axis_at_0_K_Å": {"Al": 0.054, "Ge": 0.05, "S": 0.061}, "rms_displacement_by_axis_at_298_K_Å": {"Al": {"a": 0.107, "b": 0.107, "c": 0.11}, "Ge": {"a": 0.133, "b": 0.133, "c": 0.111}, "S": {"a": 0.125, "b": 0.135, "c": 0.163}}}, "ground_state": {"method": "r²SCAN", "program": "dft", "energy_above_hull_meV_per_atom": 56, "magnetic_order": "none"}, "notes_on_the_results": {"notes": ["For the interpolation, each force constant, apart from the dipoles' part, which is summed by Ewald's method, is shared among its pair's periodic images, with weights that fall as the seventh power of their distance, and the shares are then adjusted to meet Born and Huang's conditions of rotational invariance and zero stress. That leaves the modes at the superlattice's own wavevectors as they were calculated.", "The zone's boundary is listed only where a wave doubles the cell. The softest mode there has 63% of its kinetic energy on S, 22% on Al and 15% on Ge, and moves the atoms mostly along c. S moves furthest.", "The dispersion's lines are in the reciprocal axes of the conventional cell, and run from Γ up to the wave that doubles the primitive cell. A point with * is interpolated, which is least sure for the lowest branches, and can make a real mode imaginary, or an imaginary one real. At ζ = 0 the longitudinal modes have their shift for that direction."]}, "run_times": {"this_property": ["r²SCAN single point (24 atoms, 64 k-points): 66 s on 4 vCPUs (AMD EPYC).", "r²SCAN single point, 167 runs: from 13 s (24 atoms, 64 k-points) to 39 s (48 atoms, 32 k-points) on 16 vCPUs (AMD EPYC), summing to 75 min.", "r²SCAN DFPT permittivity and Born charges with their ground state (24 atoms, 18 k-points, further k-points of its own for the field's response): 17 s on 16 vCPUs (AMD EPYC).", "phonopy, phonon spectrum and thermal properties from given force constants (24 atoms): 4 s on 4 vCPUs (AMD EPYC).", "phonopy, phonon spectrum and thermal properties from given force constants (24 atoms): 32 s on 1 vCPU (Intel Xeon).", "phonopy, phonon density of states from given force constants (24 atoms): 5 s on 1 vCPU (Intel Xeon).", "phonopy, phonon dispersion from given force constants (24 atoms): 1 s on 1 vCPU (Intel Xeon).", "Together these used 20 vCPU-hours."]}}